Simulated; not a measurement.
{"property": "core-level binding energies and their shifts (XPS)", "surface": "bare Mo(110)", "species": "HCl (hydrogen chloride), adsorbed whole. Its Cl is bonded to 1 Mo of the surface.", "structure_from": "r²SCAN+rVV10 in our DFT code relaxed it, after a search with a learned potential. It's the lowest structure found in which the adsorbate stays whole, but the search also met a lower product of a reaction. In that functional it lies at -0.43 eV from the clean slab and the free adsorbate.", "series": ["Core levels after adsorption of the hydrides of Si, P, S and Cl on bare Mo(110), changing the element", "Core levels after adsorption of the hydrogen halides on bare Mo(110), changing the halogen", "Core levels after adsorption of chlorinating gases on bare Mo(110), changing the gas", "Core levels after adsorption of HCl on the close-packed faces of bare metals, changing the metal", "Core levels after adsorption of HCl on the metals, nitrides and oxides that meet in selective deposition, changing the surface"], "slab": "The slab was cut from the bulk crystal, with 4 atomic layers. The lowest 2 are held at the bulk's places. Here its cell has 64 Mo, Cl and H in all, on 1.12 nm², which makes 0.89 of the added species per nm².", "definition": "A binding energy is the energy that takes one electron out of that atom's core shell, with the other electrons relaxed and the nuclei held, as in the main line of an X-ray photoelectron spectrum (XPS). It counts from the Fermi level. For a shift from a gas, the clean face's work function is added. A shift is this line less the other, so that a positive one is a higher binding energy. Its initial-state part is the change in the depth of the shell's Kohn–Sham level without a hole, and its final-state part is the rest, which is negative where the hole is better screened. Satellites, multiplets and vibrations are left out.", "method": "Plane-wave PAW DFT in VASP 6.6.1, in r²SCAN, RPBE and PBEsol, all on that one structure, with a cutoff of 450 eV, real-space projectors, Gaussian smearing of 0.15 eV, a Γ-centred 3×3 mesh, and the Coulomb kernel cut off across the vacuum. The PAW files are Mo_sv, Cl_GW and H. Each energy is the difference of two self-consistent total energies, with and without the hole (ΔSCF). The hole is spherical and has no spin, and the rest of the core is frozen. The runs have no spin. The electron goes to the Fermi level. Our own classical correction, for a charge and its mirror image with the calculated dipole, takes out the repulsion of the hole's periodic images. Charges are Bader's, from critic2, and count the hole's own. They're only a rough guide to a shift, since a hole makes its atom's basin swell, and the border between two atoms of one element moves easily. So a species' gain of Bader electrons overstates what the hole draws from the slab, most of all where its atom is bonded to the surface. A bond here is a distance within about 0.4 Å of the sum of two covalent radii.", "scale": "The calculation gives only differences, so each functional is made to match one measured line of each element, which no shift depends on: Cl 2p3/2 at 207.39 eV in HCl gas (as given by Beach, 1985); Mo 3d5/2 at 227.9 eV from the Fermi level in molybdenum (as given by the X-Ray Data Booklet).", "known_errors": "Our lab check was on faces of metals, clean and with atoms or small molecules. r²SCAN missed 19 measured shifts of the substrate's own top atoms by 0.07 eV on average, or 20% of their mean size (RPBE by 0.06 eV and PBEsol by 0.06 eV), and by 0.1 at most, and had the right sign in 15 of the 15 of 0.2 eV or more. It missed 34 binding energies by 0.20 eV on average, or 0.05% (RPBE by 0.26 eV and PBEsol by 0.27 eV), and by 0.7 at most. In a change of those from one species or surface to another it missed by 0.29 eV, or 23% of the changes' mean size. That met our own marks. On the molecules by which we chose the PAW files, r²SCAN's shifts differed on average from those of all-electron PySCF, whose whole core relaxes, by 0.09 eV for Cl (3%; 7 molecules; 0.03 eV in the final-state part alone) and 0.17 eV for Mo (3%; 4 molecules; 0.04 eV in the final-state part alone). In tests on Al, Cu or Ru, a line moved by 0.02 eV on average and 0.07 at most with the holes twice as far apart, at the same coverage (6 holes, in PBEsol); by 0.01 eV on average and 0.02 at most with a finer k-mesh (6 holes, in PBEsol); by 0.04 eV on average and 0.14 at most with a cutoff of 600 eV and exact projectors (6 holes, in r²SCAN). At the top of a tall species the holes' distance moved one by 0.11 eV. No thicker slab of a metal was tested. No shift of a surface species from a free molecule was checked against measurements, and such a one also has the error of the face's vacuum level. The lines are for this coverage, and include the field of the species in the other cells. In three PBEsol tests outside metals, a quarter of the coverage moved a line by 0.14 to 0.37 eV, or 14 to 27% of the species' change to the vacuum level. A line also depends on its structure: bonds 0.02 Å shorter moved one molecule's Hf 4f by 0.22 eV.", "substrate": {"about": "Its own lines are of a hole in a supercell of 64 atoms of the bulk crystal, at the slab's calculated lattice. The scales' crystals have lattices of their own, so even a pure metal's line can differ a little from the one that sets its scale.", "binding_energy_eV": {"Mo 3d5/2": {"r²SCAN": 227.9, "RPBE": 227.9, "PBEsol": 227.9}}, "clean_face's_work_function_eV": {"r²SCAN": 4.63, "RPBE": 4.45, "PBEsol": 4.74}, "work_function_with_the_species_in_r²SCAN_eV": 4.22}, "lines": [{"line": "Cl 2p3/2", "atom": "Cl1", "which_is": "Cl in HCl, bonded to H, and to Mo of the surface", "atoms_like_it_with_itself": 1, "bond_lengths_ang": {"H": [1.29], "surface Mo": [2.67]}, "height_over_the_clean_face's_outermost_heavy_atom_ang": 2.7, "binding_energy_eV": {"r²SCAN": 200.76, "RPBE": 200.7, "PBEsol": 200.66}, "shifts": [{"from": "free HCl's Cl bonded to H", "eV": {"r²SCAN": -2.0, "RPBE": -2.25, "PBEsol": -1.99}, "initial-state_part_in_r²SCAN_eV": 1.78, "final-state_part_in_r²SCAN_eV": -3.78}], "in_r²SCAN": {"bader_charge_without_and_with_the_hole_e": [-0.38, 0.03], "species'_gain_of_bader_electrons_with_the_hole": 0.66, "correction_for_the_hole's_images_already_included_eV": -0.01}}, {"line": "Mo 3d5/2", "atom": "Mo2", "which_is": "surface Mo bonded to 10 Mo, and to Cl of the species", "atoms_like_it_with_itself": 1, "bond_lengths_ang": {"Mo": "2.71 to 3.16", "species Cl": [2.67]}, "height_over_the_clean_face's_outermost_heavy_atom_ang": 0.1, "binding_energy_eV": {"r²SCAN": 227.77, "RPBE": 227.75, "PBEsol": 227.76}, "shifts": [{"from": "the substrate's own line", "eV": {"r²SCAN": -0.12, "RPBE": -0.15, "PBEsol": -0.14}, "initial-state_part_in_r²SCAN_eV": 0.03, "final-state_part_in_r²SCAN_eV": -0.15}], "in_r²SCAN": {"bader_charge_without_and_with_the_hole_e": [0.07, -0.35], "correction_for_the_hole's_images_already_included_eV": 0.0}}], "agreement_of_the_functionals": {"shifts_whose_sign_they_agree_on": 2, "shifts_whose_sign_they_disagree_on": 0, "their_mean_span": "0.14 eV, or 13% of the shifts' mean size"}, "clean_face's_top_atoms'_binding_energies_in_r²SCAN_eV": ["Mo bonded to 10 Mo, 0.0 Å deep: 227.71", "Mo bonded to 14 Mo, 2.1 Å deep: 228.03"], "structure": {"about": "In Å, with z along the outward normal. The atoms with lines are numbered, and the rest of the species and the slab's nearest atoms follow.", "cell_ang": [[10.891, 0.0, 0.0], [-3.63, 10.268, 0.0], [0.0, 0.0, 20.0]], "atoms": ["Cl1 0.00 0.00 0.00", "Mo2 0.04 0.06 -2.67", "H 0.75 1.03 0.22", "Mo -0.87 -1.22 -4.88", "Mo 0.94 1.34 -4.88", "Mo -0.87 2.64 -2.77", "Mo 0.95 -2.52 -2.77", "Mo 2.78 0.07 -2.77", "Mo -2.70 0.06 -2.77", "Mo -1.77 1.34 -4.88", "Mo 1.84 -1.22 -4.88", "Mo 1.86 2.64 -2.76", "Mo -1.79 -2.52 -2.76"]}, "run_times": ["the ground state of a slab in VASP, in PBEsol and then RPBE and then r²SCAN (66 atoms): 1,307 s on 16 vCPUs (AMD EPYC).", "a core hole of a slab in VASP, in PBEsol and then RPBE and then r²SCAN, 2 runs (66 atoms): 2,520 to 3,509 s each on 16 vCPUs (AMD EPYC)."]}